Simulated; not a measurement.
{"formula": "IrCu4Zn3", "space_group": "Immm", "property": "relaxed structure and formation energy", "method": {"name": "r²SCAN", "program": "dft", "known_error": "On alloys and other crystals with few anions or none in our tests, it missed measured formation enthalpies by 0.05 eV per atom and volumes by 1.5% on average. Its competing phases and elements may have used any of our builds. Put on one zero, their energies agreed within 0.13 meV per atom in nine of ten, but about one magnetic run in fifty ended in another state."}, "notes": ["A learned potential took the relaxation's first steps, and DFT finished it. No distortion of lower symmetry was looked for, except any that an order of spins or orbitals brings, so the crystal may be unstable against one.", "The values with spin–orbit coupling rest on a further run, with no atom moved. All the others leave it out.", "The hull is built from a list of measured and predicted phases of these elements, in the same method. Most of those were relaxed by a learned potential and then loosely by DFT, which in a few left the potential's cell as it was.", "In our tests the cohesive energies of 22 transition metals missed by 0.4 eV per atom on average, and a compound carries its elements' errors in proportion.", "The states at the Fermi level are averaged over about 0.1 eV.", "A label such as Cu1 counts that element's sites, in the structure's order.", "The formation energy is relative to fcc Ir, fcc Cu and hcp Zn.", "Our list of phases has no other structure of this formula, so none was compared."], "values": {"formation_energy_eV_per_atom": -0.14, "energy_above_hull_meV_per_atom": 14, "cohesive_energy_eV_per_atom": 3.53, "band_gap_eV": 0.0, "states_at_fermi_level_per_eV_per_atom": 0.27, "unenhanced_sommerfeld_coefficient_mJ_per_K2_per_mol_of_atoms": 0.64, "density_g_per_cm3": 10.66, "volume_Å3_per_atom": 12.51, "magnetic_order": "none", "formation_energy_with_spin_orbit_eV_per_atom": -0.135, "band_gap_with_spin_orbit_eV": 0.0, "states_at_fermi_level_with_spin_orbit_per_eV_per_atom": 0.27, "dimensions_of_bonding": 3, "is_polar": false, "nearest_neighbours_Å": {"Cu–Zn": 2.49, "Cu–Cu": 2.57, "Ir–Zn": 2.58}, "neighbours": {"Ir": "8 Zn (4 at 2.58 and 4 at 2.64 Å) and 4 Cu at 2.71 Å [cuboctahedron]", "Cu1": "4 Zn (2 at 2.49 and 2 at 2.65 Å) and 8 Cu (2 at 2.57, 4 at 2.58 and 2 at 2.59 Å) [cuboctahedron]", "Cu2": "4 Cu (2 at 2.57 and 2 at 2.59 Å), 6 Zn (4 at 2.58 and 2 at 2.63 Å) and 2 Ir at 2.71 Å [cuboctahedron]", "Zn1": "4 Ir at 2.58 Å, 4 Cu at 2.63 Å and 4 Zn at 2.72 Å [cuboctahedron]", "Zn2": "8 Cu (2 at 2.49, 4 at 2.58 and 2 at 2.65 Å), 2 Ir at 2.64 Å and 2 Zn at 2.72 Å [cuboctahedron]"}, "shortest_distances_of_other_pairs_Å": {"Ir–Ir": 3.52}, "lowest_mixture_of_other_formulas": [{"formula": "Cu3Zn", "space_group": "Pm-3m", "share_of_atoms": 0.5, "formation_energy_eV_per_atom": -0.076, "structure_is_by_analogy": true}, {"formula": "IrCuZn2", "space_group": "P4/mmm", "share_of_atoms": 0.5, "formation_energy_eV_per_atom": -0.231, "structure_is_from": "Alexandria"}], "energy_above_that_mixture_meV_per_atom": 14}, "structure": {"cell": {"a": 3.524, "b": 3.761, "c": 15.101}, "sites": [["Ir", "2a", 0, 0, 0], ["Cu", "4i", 0, 0, 0.2468], ["Cu", "4j", 0.5, 0, 0.3711], ["Zn", "2c", 0.5, 0.5, 0], ["Zn", "4j", 0.5, 0, 0.13]], "relaxed_in": "r²SCAN", "before_relaxation": {"source": "a calculated one from the Alexandria database", "space_group": "Immm", "cell": {"a": 3.57, "b": 3.811, "c": 15.293}, "sites": [["Ir", "2a", 0, 0, 0], ["Cu", "4i", 0, 0, 0.2471], ["Cu", "4j", 0.5, 0, 0.3714], ["Zn", "2c", 0.5, 0.5, 0], ["Zn", "4j", 0.5, 0, 0.1298]]}}, "notes_on_the_results": {"notes": ["No lower state came from starting with parallel or opposed spins."]}, "run_times": {"relaxation_and_ground_state": ["The learned potential PET-MAD, first guess at the structure, which DFT may not use (8 atoms): 9 s on 4 vCPUs (AMD EPYC).", "r²SCAN single point, 9 runs (8 atoms): from 7 s (320 k-points, light settings) to 16 s (320 k-points, spin-polarised, light settings) on 4 vCPUs (AMD EPYC), summing to 97 s.", "r²SCAN single point, 4 runs (16 atoms, spin-polarised, light settings): from 10 s (160 k-points) to 18 s (200 k-points) on 16 vCPUs (AMD EPYC), summing to 58 s.", "r²SCAN relaxation, 2 runs (8 atoms): 11 s (384 k-points, 7 steps) and 17 s (1,125 k-points, 5 steps) on 16 vCPUs (AMD EPYC).", "r²SCAN single point with band energies (8 atoms, 512 k-points, bands at 391 k-points): 12 s on 16 vCPUs (AMD EPYC).", "r²SCAN single point with density of states (8 atoms, 243 k-points, 1,944-point k-mesh for the density of states): 10 s on 16 vCPUs (AMD EPYC).", "r²SCAN+SOC single point with density of states (8 atoms, 243 k-points, 1,944-point k-mesh for the density of states): 21 s on 16 vCPUs (AMD EPYC).", "Together these used 41 vCPU-minutes."]}}